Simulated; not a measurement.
{"formula": "BaCaNi", "space_group": "C2/m", "property": "electric field gradients and quadrupole couplings", "method": {"name": "r²SCAN+rVV10", "program": "our DFT code", "known_error": "In our tests on 74 crystals, 83 quadrupole couplings of various elements lay typically 10% from the measured ones, and within 25% four times in five, though small ones can be far off."}, "notes": ["The gradients are for atoms at rest. Vzz is the tensor's principal value of largest size. A coupling is the size of eQVzz/h, for the isotope's tabulated quadrupole moment Q (Stone, IAEA, INDC(NDS)-0833, 2021).", "The gradient at Ni is less sure than the known error says. In our repeats of gradients over 0.3 × 10²¹ V/m² that passed our other checks, our DFT code's and VASP's sizes differed by over a quarter at 17 of 48 sites of Ni and 12 of 44 of Ir, against 4% of all others."], "caution": "Some of these results are doubtful; see the notes after them.", "values": {"sites": {"Ba": {"Vzz_1e21_V_per_m2": -7.75, "asymmetry": 0.35, "Vzz_axis": "at 25° to its shortest bond (to Ni)", "isotope": "137Ba", "quadrupole_coupling_size_MHz": 44.2, "highest_NQR_line_MHz": 22.6}, "Ca": {"Vzz_1e21_V_per_m2": 2.1, "asymmetry": 1.0, "isotope": "43Ca", "quadrupole_coupling_size_MHz": 2.07, "highest_NQR_line_MHz": 0.396}, "Ni": {"Vzz_1e21_V_per_m2": 2.72, "asymmetry": 0.03, "isotope": "61Ni", "quadrupole_coupling_size_MHz": 10.7, "highest_NQR_line_MHz": 5.33}}}, "structure": {"cell": {"a": 16.185, "b": 4.118, "c": 6.287, "beta": 100.5}, "sites": [["Ba", "4i", 0.0886, 0, 0.2917], ["Ca", "4i", 0.3236, 0, 0.185], ["Ni", "4i", 0.2603, 0, 0.592]], "relaxed_in": "r²SCAN+rVV10", "starting_structure": "a calculated one from the Alexandria database"}, "ground_state": {"method": "r²SCAN+rVV10", "program": "our DFT code", "energy_above_hull_meV_per_atom": 59, "magnetic_order": "none"}, "notes_on_the_results": {"notes": ["At Ca and Ni, a coarser mesh of k-points may change the gradient by up to a quarter, or by 0.04 × 10²¹ V/m² where it is small.", "Where the asymmetry is near 1, Vzz's sign and axis say little.", "The remaining notes are on the crystal's structure and ground state.", "No moments are counted, by the atomic spheres and the net moment, but the run that gives the ground state's energy is spin-polarised, which the real crystal may not be. Its spin density's absolute value adds up to 0.23 μB per atom. Other results here may be for a state without spin."]}, "run_times": {"this_property": ["Our DFT code, r²SCAN+rVV10 single point with electric field gradients, 2 runs (6 atoms): 39 s (2,112 k-points) and 40 s (1,024 k-points) on 16 vCPUs (Intel Xeon)."]}}